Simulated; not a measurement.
{"material": "perovskite SrTiO₃, as a (001) film at −2% biaxial strain", "wanted": "its permittivity, soft modes and gap, as a capacitor's dielectric", "series": ["perovskite SrTiO₃, as a (001) film under biaxial strain: the strain changes", "perovskite SrTiO₃, as a (hkl) film at −2% biaxial strain: the film's plane changes", "perovskite ATiO₃, as a (001) film at −2% biaxial strain: A changes", "perovskite SrMO₃, as a (001) film at −2% biaxial strain: M changes"], "method": "Plane-wave PAW DFT in VASP 6.6.1 (a patched build, r10), at 0 K and without spin, in a neutral periodic cell, Sr₄Ti₄O₁₂. It has a cutoff of 600 eV, mostly the GW potentials, a correction for Pulay stress, and 16 k-points, moved a quarter of a step off Γ. The learned potential PET-MAD searched for distortions from 34 shaken starts, in 2 orientations, and PBEsol relaxed its lowest 3 minima and went on from the lowest. Each functional relaxed the atoms and the lattice itself, and went on downhill wherever a vibration at Γ was unstable, alone or with a strain, whose stiffness was taken from the learned potential. So only distortions with this cell's period were tried. The film is a bulk cell with no surfaces, which can stretch and shear out of its plane. Its strain is counted from the stress-free cell's lattice in the same functional, made cubic at its own volume, and is positive in tension. Force constants are by central differences: along all 57 directions in PBEsol, and along the soft and polar ones (12 in r²SCAN+rVV10 and 12 in the LDA) in the others, with PBEsol's between the rest. Optical permittivities and Born charges are by perturbation theory, which VASP doesn't have for meta-GGAs. So each permittivity that is labelled r²SCAN+rVV10 has that functional's structure and forces, but PBEsol's optical part and Born charges on that structure. For fields of 1 MV/cm, the atoms are relaxed at fixed strain under the field's forces on their zero-field Born charges, with the symmetry that the field leaves. Gaps are on a finer mesh through Γ. A hybrid's is for the r²SCAN+rVV10 structure, as PBEsol's gap there plus the hybrid's change from it on a coarse mesh. The dielectric-dependent hybrid is PBE0 with its share of exact exchange set to 1 over PBEsol's mean optical permittivity there.", "definitions": "Permittivities are relative and at fixed strain, for one domain with classical ions at 0 K, and have no part from moving walls, hopping defects or carriers. a, b and c are the conventional axes of the ideal perovskite structure, as this cell deforms them. Where it shears them, values along a, b and c are along the three perpendicular directions that lie nearest to them. A mean is a third of the trace. A numerical range is for every force constant being 0.1 eV/Å² stiffer or softer, and a permittivity is given as over a value where a direction that carries a dipole is too flat to resolve. The permittivity between two fields is the change in electric displacement over the change in field, each applied to the relaxed cell. An axis's soft mode is the lowest transverse vibration that gives at least a tenth of the ions' permittivity along it, or else the one that gives most. Where several give about a tenth, a slight change in the forces can change which that is. Even with no strain, a film's plane can split equal vibrations, and so their share. A negative frequency is an imaginary one. A polar distortion is one that allows a polarisation which the ions on their ideal sites wouldn't, and may be only a dopant's off-centring. Shifts are from the nearest ideal sites, less the anions' mean shift. Their polarisation has no part from the electrons, and includes that of the atoms that move around a dopant or vacancy, which isn't ferroelectricity. Space groups hold within 0.012 Å, and coordinations are Hoppe's effective ones. A cell's framework is the bonds of the cations on Ti's sites, up to 1.3 times each one's mean length. The cell counts as its phase while it keeps most of the ideal framework's bonds, gains few others, and keeps roughly its shape, so it may be tilted, distorted, or rebuilt around a dopant.", "known_errors": ["Against measurements, where the first method is judged by marks that were set beforehand. In these checks alone, a cell with any polar distortion counts as having a 1/ε of 0, since none of the measured crystals is ferroelectric.", "1/ε of titanates and KTaO₃ at room temperature, in r²SCAN+rVV10, PBEsol and the LDA: 5 values are off by a mean 46%, 61% and 32%, or with signs −43%, −61% and −12% (mark 20%). That misses. Scored again afterwards, with each polar cell's own permittivity: 5 values are off by a mean 36%, 42% and 32%, or with signs −33%, −41% and −12%.", "1/ε of rutile, titanates and BaZrO₃ under 50 K, in r²SCAN+rVV10, PBEsol and the LDA: 6 values are off by a mean 32%, 49% and 31%, or with signs −27%, −49% and −2.7% (mark 20%). That misses.", "1/ε between undoped oxides or their axes, in r²SCAN+rVV10, PBEsol and the LDA: 20 changes are off by 23%, 24% and 26% of their mean size (mark 50%); the sign is right in 20, 20 and 20 of 20 (mark 80%). That passes. Scored again afterwards, with each polar cell's own permittivity: 20 changes are off by 24%, 26% and 26% of their mean size; the sign is right in 20, 19 and 20 of 20.", "Whether a crystal, alloy or strained film is ferroelectric when cold, in r²SCAN+rVV10, PBEsol and the LDA: it's right in 17, 15 and 17 of 19 (mark 80%). That passes.", "Anatase's soft mode under strain, with no measurement on strained rutile, in r²SCAN+rVV10, PBEsol and the LDA: 3 changes are off by 113%, 121% and 62% of their mean size (mark 50%); the sign is right in 3, 3 and 3 of 3 (mark 100%). That misses.", "SrTiO₃'s permittivity between ±1 MV/cm at room temperature, from a fit that is probably extrapolated, and which of two directions in rutile a field lowers more, in r²SCAN+rVV10, PBEsol and the LDA: 1 value is off by 39%, 54% and 17%, or with signs 39%, 54% and 17% (mark 30%); the sign is right in 1, 1 and 1 of 1 (mark 100%). That misses.", "Undoped oxides' soft modes at room temperature, in r²SCAN+rVV10, PBEsol and the LDA: 11 values are off by a mean 17%, 27% and 15%, or with signs −14%, −27% and −9% (mark 15%). That misses.", "Lattice constants from rutile to RuO₂, IrO₂ and SnO₂, in r²SCAN+rVV10, PBEsol and the LDA: 6 changes are off by 10%, 17% and 16% of their mean size (mark 20%); the sign is right in 6, 6 and 6 of 6 (mark 100%). That passes.", "Undoped oxides' lattice constants at room temperature, in r²SCAN+rVV10, PBEsol and the LDA: 12 values are off by a mean 0.2%, 0.3% and 1.2%, or with signs −0.2%, −0.3% and −1.2% (mark 0.5%). That passes.", "Undoped oxides' optical permittivity, which for the first method is PBEsol's on its structure, in r²SCAN+rVV10, PBEsol and the LDA: 7 values are off by a mean 15%, 16% and 15%, or with signs 15%, 16% and 15% (mark 10%). That misses.", "Undoped oxides' gaps, mostly optical ones, in HSE06, the dielectric-dependent hybrid, r²SCAN+rVV10, PBEsol and the LDA: 18 values are off by a mean 8%, 6%, 29%, 42% and 40%, or with signs −2.6%, 3.0%, −29%, −42% and −40% (mark 10%); 11 changes are off by 38%, 20%, 38%, 48% and 43% of their mean size (mark 50%); the sign is right in 10, 11, 10, 9 and 10 of 11 (mark 80%). That passes.", "Undoped SrTiO₃ is slightly ferroelectric here in r²SCAN+rVV10 and PBEsol, but not in the LDA, so a change that undoes this can raise its permittivity. The real crystal isn't polar even when cold, because of its ions' quantum motion, which is left out here.", "A ferroelectric cell's permittivity is that of one frozen domain. So a dopant or strain that makes it more polar can lower it here, and yet raise it at room temperature, by bringing the Curie point nearer. No such permittivity has a check against measurements.", "A finer k-mesh moved a soft mode's force constant by up to 0.1 eV/Å² in rutile, anatase and SrTiO₃, which is about 3% of a permittivity of 100, and 30% of one of 1,000. Equivalent axes can differ by as much. Four cases were repeated whole on finer meshes, which moved their gaps by under 1%.", "In the first 63 repeats in Quantum ESPRESSO, with other potentials, PBEsol's 1/ε differed by a median 3%. Soft crystals differed more: KTaO₃'s permittivity was about 330 here and 2,500 there, and BaO's 109 and 75.", "The learned potential slightly favours polar forms. Of the first 135 cells that were searched again from another seed, two ended lower, by 1 and 4 meV per formula unit. "], "doubts": ["Some of these results are doubtful; see the notes after them."], "static_permittivity_normal_to_the_film": {"r²SCAN+rVV10": 56.7, "PBEsol": 54.2, "LDA": 92.7}, "static_permittivity_along_a_b_c": {"r²SCAN+rVV10": [105, 105, 56.7], "PBEsol": [128, 128, 54.2], "LDA": [97.1, 97.1, 92.7]}, "mean_static_permittivity": {"r²SCAN+rVV10": 88.6, "PBEsol": 103, "LDA": 95.6}, "optical_permittivity_along_a_b_c": {"PBEsol on the r²SCAN+rVV10 structure": [6.23, 6.23, 5.75], "PBEsol": [6.22, 6.22, 5.75], "LDA": [6.31, 6.31, 5.99]}, "normal to the film": {"static_permittivity's_numerical_range": {"r²SCAN+rVV10": [55.2, 58.3], "PBEsol": [52.8, 55.7], "LDA": [89.5, 96.3]}, "permittivity_between_fields_of_±1_MV_per_cm": {"r²SCAN+rVV10": 63.7, "PBEsol": 58.7, "LDA": 271}, "polarisation_gained_in_each_field_uC_per_cm2": {"r²SCAN+rVV10": [6.79, 4.32], "PBEsol": [6.02, 4.19], "LDA": [41.8, 5.96]}, "energy_stored_in_each_field_J_per_cm3": {"r²SCAN+rVV10": [3.84, 2.06], "PBEsol": [3.3, 2.01], "LDA": [2.85, 2.7]}}, "soft_mode_along_a_b_c_per_cm": {"r²SCAN+rVV10": [150, 150, 137], "PBEsol": [89, 89, 141], "LDA": [151, 151, 149]}, "its_share_of_the_ions'_permittivity": {"r²SCAN+rVV10": [0.38, 0.38, 0.28], "PBEsol": [0.12, 0.12, 0.34], "LDA": [0.3, 0.3, 0.75]}, "the_cell's_lowest_and_highest_optical_vibration_per_cm": {"PBEsol": [89, 836]}, "gap_eV": {"r²SCAN+rVV10": 2.56, "PBEsol": 2.18, "LDA": 2.22, "HSE06": 3.7, "dielectric-dependent hybrid": 3.66}, "dielectric-dependent_hybrid's_share_of_exact_exchange": 0.165, "space_group": {"r²SCAN+rVV10": "I4cm, with a polar distortion", "PBEsol": "I4cm, with a polar distortion", "LDA": "I4cm, with a polar distortion"}, "a_b_c_A": {"r²SCAN+rVV10": [3.819, 3.819, 3.985], "PBEsol": [3.815, 3.815, 3.981], "LDA": [3.777, 3.777, 3.936]}, "angles_deg": {"r²SCAN+rVV10": [90.0, 90.0, 90.0], "PBEsol": [90.0, 90.0, 90.0], "LDA": [90.0, 90.0, 90.0]}, "volume_per_formula_unit_A3": {"r²SCAN+rVV10": 58.12, "PBEsol": 57.94, "LDA": 56.14}, "mean_polar_shift_of_Ti_along_a_b_c_A": {"r²SCAN+rVV10": [0.0, 0.0, -0.109], "PBEsol": [0.0, 0.0, -0.113], "LDA": [0.0, 0.0, -0.079]}, "polarisation_of_the_ions'_shifts_by_formal_charges_uC_per_cm2": {"r²SCAN+rVV10": 15.7, "PBEsol": 16.3, "LDA": 11.5}, "mean_angle_at_the_anions_that_join_octahedra_deg": {"r²SCAN+rVV10": 170.0, "PBEsol": 169.0, "LDA": 168.5}, "as_a_film": {"normal_along_a_b_c": [0.0, 0.0, 1.0], "mean_stress_in_the_plane_GPa": {"r²SCAN+rVV10": -5.9, "PBEsol": -5.1, "LDA": -6.0}, "energy_over_the_stress-free_cell_meV_per_formula_unit": {"r²SCAN+rVV10": 40.1, "PBEsol": 31.7, "LDA": 37.7}}, "what_explains_them_in_r²SCAN+rVV10": {"by_element": {"Sr": {"mean_bond_A": 2.701, "shortest_bond_A": 2.558, "coordination": 11.0, "largest_shift_A": 0.07, "mean_PBEsol_born_charge_along_a_b_c_e": [2.5, 2.5, 2.63]}, "Ti": {"mean_bond_A": 1.933, "shortest_bond_A": 1.879, "coordination": 5.8, "largest_shift_A": 0.11, "mean_PBEsol_born_charge_along_a_b_c_e": [7.22, 7.22, 6.15]}, "O": {"largest_shift_A": 0.23, "mean_PBEsol_born_charge_along_a_b_c_e": [-3.24, -3.24, -2.93]}}, "framework's_bonds": {"ideal": 24, "lost": 0, "new": 0}, "valence_edge": {"over_the_mean_potential_at_the_oxygen_cores_eV": 122.15, "elements'_shares": {"O": 0.97}}, "conduction_edge": {"over_the_mean_potential_at_the_oxygen_cores_eV": 124.71, "elements'_shares": {"Ti": 0.95}}}, "changes": {"from": "perovskite SrTiO₃, as a (001) film at 0% biaxial strain", "1000 over the static permittivity normal to the film": {"r²SCAN+rVV10": 16.0, "PBEsol": 14.9, "LDA": 9.1, "methods_agree_on_the_sign": "yes"}, "1000 over the mean static permittivity": {"r²SCAN+rVV10": 9.2, "PBEsol": 5.7, "LDA": 10.0, "methods_agree_on_the_sign": "yes"}, "the permittivity between fields of ±1 MV/cm normal to the film": {"r²SCAN+rVV10": -183.3, "PBEsol": -199.3, "LDA": 24.0, "methods_agree_on_the_sign": "no"}, "the gap, in eV": {"r²SCAN+rVV10": 0.16, "PBEsol": 0.06, "LDA": 0.26, "HSE06": 0.19, "dielectric-dependent hybrid": 0.22, "methods_agree_on_the_sign": "yes"}}, "r²SCAN+rVV10_structure": {"cell_A": [[3.819, 3.819, 0.0], [3.819, -3.819, 0.0], [0.0, 0.0, -7.969]], "fractional_positions": {"Sr": "0.0000 0.0000 0.5040; 0.0000 0.0000 0.0040; 0.5000 0.5000 0.5040; 0.5000 0.5000 0.0040", "Ti": "0.0000 0.5000 0.7592; 0.0000 0.5000 0.2592; 0.5000 0.0000 0.7592; 0.5000 0.0000 0.2592", "O": "0.0000 0.5000 0.4950; 0.0000 0.5000 0.9950; 0.2201 0.2201 0.7459; 0.5000 0.0000 0.4950; 0.2799 0.2799 0.2459; 0.5000 0.0000 0.9950; 0.2799 0.7201 0.7459; 0.2201 0.7799 0.2459; 0.7201 0.2799 0.7459; 0.7799 0.7799 0.7459; 0.7799 0.2201 0.2459; 0.7201 0.7201 0.2459"}}, "notes_on_the_results": {"doubts": ["In the LDA a field of 1 MV/cm seems to switch the cell to another polarisation or form, which may even lie slightly lower, so the permittivity between the fields includes that jump, and may not be reversible.", "In r²SCAN+rVV10, PBEsol and the LDA the cell is polar, so its permittivity may be a frozen ferroelectric's, and far from that at room temperature."]}, "run_times": ["a search with the learned potential PET-MAD, 2 runs (20 atoms): 104 to 157 s each on 16 vCPUs (AMD EPYC).", "PBEsol relaxation in VASP, 6 runs (20 atoms): 125 to 316 s each on 16 vCPUs (AMD EPYC, Intel Xeon).", "PBEsol forces on displaced atoms in VASP, 3 runs (20 atoms): 780 to 1,289 s each on 16 vCPUs (AMD EPYC).", "r²SCAN+rVV10 relaxation in VASP, 3 runs (20 atoms): 293 to 1,237 s each on 16 vCPUs (AMD EPYC).", "PBEsol permittivity and Born charges by perturbation theory in VASP, 3 runs (20 atoms): 567 to 1,308 s each on 16 vCPUs (AMD EPYC, Intel Xeon).", "r²SCAN+rVV10 forces on displaced atoms in VASP, 6 runs (20 atoms): 436 to 959 s each on 16 vCPUs (AMD EPYC, Intel Xeon).", "r²SCAN+rVV10 relaxation under constant forces in VASP, 2 runs (20 atoms): 921 to 986 s each on 16 vCPUs (AMD EPYC).", "r²SCAN+rVV10 levels on a fine mesh in VASP (20 atoms): 495 s on 16 vCPUs (AMD EPYC).", "PBEsol relaxation under constant forces in VASP, 2 runs (20 atoms): 200 to 265 s each on 16 vCPUs (AMD EPYC).", "PBEsol levels on a fine mesh in VASP, 3 runs (20 atoms): 141 to 176 s each on 16 vCPUs (AMD EPYC).", "LDA relaxation in VASP, 2 runs (20 atoms): 206 to 856 s each on 16 vCPUs (AMD EPYC).", "LDA forces on displaced atoms in VASP, 4 runs (20 atoms): 135 to 421 s each on 16 vCPUs (AMD EPYC).", "LDA permittivity and Born charges by perturbation theory in VASP (20 atoms): 592 s on 16 vCPUs (Intel Xeon).", "LDA relaxation under constant forces in VASP, 2 runs (20 atoms): 179 to 296 s each on 16 vCPUs (AMD EPYC, Intel Xeon).", "LDA levels on a fine mesh in VASP (20 atoms): 139 s on 16 vCPUs (AMD EPYC).", "HSE06 single point in VASP, 2 runs (20 atoms): 309 to 371 s each on 32 vCPUs (AMD EPYC).", "dielectric-dependent hybrid single point in VASP (20 atoms): 331 s on 32 vCPUs (Intel Xeon)."]}